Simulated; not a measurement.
{"formula": "B6P", "space_group": "R-3m", "property": "sound speeds, the Debye temperature, and rough estimates of the thermal conductivity", "method": {"name": "Christoffel's equation for sound, starting from the crystal as relaxed in AM05", "program": "VASP 6.6.1", "run_in": "AM05", "by_quantity": ["Debye temperature, longitudinal speed of sound, transverse speed of sound: AM05, from the elastic constants"], "in_general": "The elastic constants, from strained cells in the ground state's own method, give the speeds and the Debye temperature. Cahill's model gives the conductivity of a glass, and Slack's formula a rough one for the crystal, with no scattering calculated and the anharmonicity guessed from Poisson's ratio. In our test on 51 measured crystals, with r²SCAN's elastic constants, Slack's was typically off by a factor of 2.6, either way. The ground state's own program gives the stresses. Our own scripts fit the elastic constants to them, and apply the published formulas."}, "structure": {"cell": {"a": 5.968, "c": 11.792}, "sites": [["B", "18h", 0.1043, 0.8957, 0.3825], ["B", "18h", 0.1555, 0.8445, 0.5283], ["P", "6c", 0, 0, 0.0948]], "relaxed_in": "AM05", "starting_structure": "a calculated one from the Materials Project"}, "values": {"longitudinal_sound_speed_of_a_polycrystal_in_km/s": 13.22, "shear_sound_speed_of_a_polycrystal_in_km/s": 8.52, "Debye_mean_of_the_sound_speeds_in_km/s": 9.35, "highest_sound_speed_in_any_direction_in_km/s": 13.54, "lowest_sound_speed_in_any_direction_in_km/s": 8.28, "acoustic_impedance_of_a_polycrystal_in_MRayl": 34.7, "Debye_temperature_from_the_elastic_constants_in_K": 1356, "least_lattice_thermal_conductivity_at_300_K_by_Cahill's_model_in_W/(m_K)": 1.81, "lattice_thermal_conductivity_at_300_K_by_Slack's_formula_in_W/(m_K)": 113.1}, "notes_on_the_results": {"notes": ["Sound, from the elastic constants by VASP's AM05: in a polycrystal 13.22 km/s lengthwise and 8.52 in shear, from a bulk modulus of 205 GPa, a shear modulus of 191 GPa and a density of 2.63 g/cm³. Its acoustic impedance is 34.7 MRayl.", "The three waves' speeds in km/s are 13.47, 8.76 and 8.44 along a; 12.39, 8.67 and 8.67 along c. Over all directions they range from 8.28 to 13.54.", "Debye temperature: 1356 K, from a mean speed of 9.35 km/s, which is over the single crystal's directions and weights the slowest waves most.", "Cahill's model gives 1.81 W/(m K) at 300 K for the conductivity that its lattice would have as a glass, which is roughly the least that it could have.", "Slack's formula gives 110 W/(m K) at 300 K, for 14 atoms in the primitive cell and a Grüneisen parameter of 1.09, which is only guessed from Poisson's ratio, 0.14. No scattering of phonons was calculated."]}, "run_times": {"this_calculation": ["The learned potential PET-OMat, finite-difference Hessian to precondition DFT's relaxation, 4 runs (14 atoms): 12 to 15 s each on 4 vCPUs (AMD EPYC), summing to 53 s.", "VASP, AM05 relaxation in a fixed cell for the elastic constants, 4 runs (14 atoms, 175 k-points, 3 steps): 61 to 97 s each on 16 vCPUs, summing to 5.1 min.", "Together these used 85 vCPU-minutes."]}}